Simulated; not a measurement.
{"material": "amorphous SiO₂/largely crystalline HfO₂ with an oxide layer of 50% Ba and 50% Pa", "family": "dipole layers between amorphous silica and largely crystalline hafnia", "design": {"dopant": "Ba", "codopant": "Pa", "share": 50}, "added_cations_1e14_per_cm2": {"Ba": 3.63, "Pa": 3.63}, "method": "Learned potentials made this structure. NEP89 quenched the two films, and PET-MAD relaxed them, and then, with every mass set to 25 u, melted the middle of the stack at 5000 K, held it at 3200 K for 4.5 ps, cooled it to 1400 K in 9 ps and then to 100 K, and relaxed it. r²SCAN at 500 eV (PAW, Γ point, dipole correction) then relaxed it for up to 12 steps, towards 0.12 eV/Å. Atoms tagged 0 stayed where the potentials put them, and those tagged 2 moved as one body. The undoped stacks' and crystalline oxides' values were calculated beforehand in the DFT code, with the same PAW files. A threshold shift is the vacuum step of a blank, which is the same stack with a layer of HfO₂, less this stack's.", "check_against_measurements": "This method missed its check: for six elements, differences between mean shifts were 0.32 V off, where 0.25 was allowed and predicting no change gives 0.44. That supports a large change's direction, and not its size. The other quantities are unchecked. No measured shift was compared for Ba. No measured shift was compared for Pa.", "limits": "There is no silicon channel, gate metal or fixed charge, and the layer was put at the interface by hand. The potentials have no explicit long-range electrostatics. PET-MAD's energies favour large dipoles more than r²SCAN's do, so it probably exaggerates differences between layers. The slab's free faces can set its gap. The melt's height is fixed by an assumed volume for each oxide, which the added thickness mostly repeats.", "note": "This is one small glass. Its step scatters from glass to glass by 0.6 to 1.2 V, depending on the layer, so only the mean of many is a prediction. A state's shares are as the DFT code divides it among the atoms, and another division would give other shares.", "zero_of_the_shifts": "The blank only adds HfO₂ to HfO₂, which should shift nothing, yet its vacuum step lies 0.26 ± 0.05 V from that of the stack with no layer, for an unknown cause. So the zero of these shifts is unsure by about that much, and those from the blank were mostly more negative than the measured ones.", "threshold_shift_of_all_cells_V": {"mean": -0.665, "standard_error": 0.073, "cells": 128, "mean_from_the_stack_with_no_layer": -0.401}, "r2SCAN": {"vacuum_step_hafnia_less_silica_eV": -1.192, "slab_gap_eV": 3.023, "highest_filled_state_shares": {"Si": 0.01, "O": 0.86, "Hf": 0.02, "Ba": 0.01, "Pa": 0.1}, "lowest_empty_state_shares": {"Si": 0.0, "O": 0.11, "Hf": 0.02, "Ba": 0.0, "Pa": 0.87}, "threshold_shift_V": -0.348, "largest_force_left_eV_per_angstrom": 0.086, "dopants": {"Ba": {"effective_coordination_number": 5.38, "oxygen_bond_angstrom": 2.683, "share_of_its_oxygens_on_Si": 0.62, "share_of_its_oxygens_on_Hf": 0.38}, "Pa": {"effective_coordination_number": 5.13, "oxygen_bond_angstrom": 2.168, "share_of_its_oxygens_on_Si": 0.3, "share_of_its_oxygens_on_Hf": 0.65}}, "Si_O_Si_bridges": 40, "oxygens_on_one_Si": 16, "O_O_bonds": 0}, "structure_from_the_learned_potentials": {"cell_angstrom": [10.5, 10.5, 30.0], "elements": "Si O Si O O O O Si Si Si O Si Si O O O O O Si O O O Si Si O O Si O O Si Si O Si O O O O O Si O O Si O O O O O Si Si O O O O Si Si O O O O O O Si Si O O O O Si O Si O O O Hf Hf O Hf Hf O Hf Hf O O O O O O O O O Hf Hf Hf O O O O O O O Hf Hf Hf Hf O O O O Hf O O O Hf O O Hf O O O O O Hf O O O O O Hf O O O O Hf O Hf Hf Hf Hf O O O O O Hf Ba Pa O O Ba Pa O O O O O Pa O Ba O O O Pa Ba O O O", "tags": "1111100100001101100111010101011000010011100001010010110000011100101110112221112112112111112221111212111212121111121222121121221211121111121112211111111111111111111111", "positions_angstrom": [[7.279, 6.877, 9.974], [1.978, 2.302, 15.971], [1.535, 4.373, 10.648], [3.361, 1.079, 12.162], [7.274, 0.436, 9.943], [4.228, 0.771, 6.09], [3.615, 0.023, 8.445], [10.434, 6.865, 10.151], [8.544, 1.323, 6.206], [1.654, 8.799, 6.71], [7.317, 7.693, 6.187], [6.32, 3.353, 6.242], [1.295, 7.98, 17.154], [6.943, 3.234, 10.538], [10.498, 6.438, 8.632], [6.693, 6.128, 11.251], [0.47, 5.59, 11.034], [3.289, 8.769, 6.541], [4.272, 9.977, 7.06], [6.76, 8.411, 10.009], [5.682, 4.154, 12.826], [0.406, 9.34, 17.043], [1.027, 1.058, 5.922], [5.792, 3.027, 9.334], [3.034, 5.487, 8.107], [4.795, 1.92, 10.022], [7.544, 6.204, 6.83], [8.874, 7.029, 10.491], [8.376, 9.32, 8.07], [4.762, 1.071, 11.423], [6.698, 3.06, 12.17], [3.107, 3.1, 7.216], [0.102, 6.146, 7.052], [7.594, 2.522, 5.658], [7.888, 10.376, 5.79], [8.058, 3.164, 13.065], [9.104, 5.886, 6.523], [1.35, 9.315, 8.252], [9.245, 2.81, 14.227], [9.743, 10.375, 9.959], [0.733, 8.198, 10.593], [2.081, 4.222, 7.752], [1.308, 1.248, 7.527], [0.946, 4.78, 6.744], [2.177, 1.953, 5.143], [4.31, 5.724, 14.412], [8.712, 1.345, 7.851], [6.785, 9.719, 10.921], [7.343, 9.203, 6.79], [6.665, 4.953, 6.25], [5.976, 1.627, 12.364], [1.139, 9.95, 5.663], [5.206, 9.991, 11.272], [3.951, 5.579, 9.432], [8.544, 0.18, 8.974], [5.803, 9.532, 7.182], [6.145, 2.661, 7.721], [0.892, 7.412, 6.402], [7.179, 6.339, 8.409], [1.981, 0.129, 14.327], [1.346, 3.788, 9.142], [4.621, 4.166, 14.097], [2.012, 0.276, 8.638], [4.918, 3.121, 5.405], [3.01, 5.065, 10.74], [10.025, 1.533, 5.561], [1.685, 0.334, 10.212], [0.514, 9.817, 10.772], [5.086, 4.453, 9.234], [3.613, 2.255, 5.916], [4.422, 7.031, 9.752], [7.681, 9.54, 12.252], [1.917, 9.895, 23.008], [8.923, 8.224, 24.138], [0.184, 5.787, 22.53], [8.897, 4.71, 18.954], [8.918, 2.855, 21.842], [0.113, 0.65, 19.772], [8.932, 4.798, 23.035], [3.899, 5.213, 19.284], [5.337, 8.1, 20.36], [7.173, 6.979, 24.266], [7.408, 6.849, 16.701], [7.197, 3.866, 21.501], [5.421, 1.832, 23.712], [7.127, 9.407, 17.72], [0.159, 9.22, 20.876], [3.643, 9.202, 20.936], [1.261, 3.154, 11.634], [7.19, 1.293, 21.677], [3.664, 0.496, 23.545], [7.165, 0.496, 23.556], [5.42, 8.232, 24.131], [9.04, 2.146, 19.847], [3.741, 4.019, 21.187], [3.191, 3.448, 13.696], [0.223, 1.608, 17.943], [3.675, 9.418, 24.848], [7.239, 1.646, 17.84], [8.923, 1.828, 23.728], [7.007, 0.322, 19.423], [8.98, 2.945, 17.762], [3.666, 0.584, 19.873], [3.683, 5.791, 22.528], [3.592, 6.662, 20.65], [1.922, 1.832, 23.71], [7.148, 6.534, 20.519], [1.912, 7.325, 22.331], [7.204, 5.806, 18.492], [3.65, 1.455, 21.748], [1.941, 10.117, 19.247], [7.076, 9.116, 20.694], [1.907, 2.929, 21.898], [5.434, 4.804, 23.025], [5.195, 6.865, 18.663], [0.162, 0.494, 23.555], [5.414, 7.324, 22.326], [3.673, 6.977, 24.269], [3.524, 1.578, 18.005], [0.169, 9.414, 24.857], [3.609, 4.205, 17.479], [8.902, 8.22, 20.473], [7.162, 9.417, 24.857], [1.868, 4.755, 19.224], [1.932, 4.802, 23.027], [0.174, 6.973, 24.275], [0.209, 1.356, 21.726], [7.188, 5.788, 22.528], [0.174, 3.885, 21.509], [5.434, 1.821, 19.899], [9.413, 8.055, 14.328], [5.422, 9.897, 22.996], [1.834, 2.992, 18.036], [0.155, 6.567, 20.612], [9.15, 9.853, 13.568], [0.128, 5.755, 18.691], [5.525, 2.805, 21.805], [1.919, 8.227, 24.137], [5.679, 4.364, 19.166], [8.978, 10.046, 19.283], [1.914, 2.146, 19.948], [8.926, 7.321, 22.33], [8.917, 9.891, 23.011], [1.88, 8.294, 20.507], [8.636, 5.926, 13.029], [5.492, 2.877, 17.399], [5.238, 3.283, 15.336], [9.003, 7.292, 18.686], [5.138, 8.084, 16.315], [1.701, 1.853, 13.251], [4.318, 10.493, 15.958], [5.161, 9.869, 19.147], [9.896, 1.384, 13.768], [10.362, 3.955, 13.967], [0.311, 6.735, 16.78], [8.709, 8.634, 16.71], [8.304, 10.161, 15.334], [1.744, 5.127, 15.228], [7.177, 4.167, 17.216], [1.701, 7.461, 18.656], [8.785, 2.751, 15.746], [2.454, 0.246, 16.39], [4.485, 7.285, 12.101], [2.596, 8.238, 16.272], [0.254, 4.12, 17.364], [0.33, 10.067, 12.327]]}, "structure_after_r2SCAN": {"cell_angstrom": [10.5, 10.5, 30.0], "elements": "Si O Si O O O O Si Si Si O Si Si O O O O O Si O O O Si Si O O Si O O Si Si O Si O O O O O Si O O Si O O O O O Si Si O O O O Si Si O O O O O O Si Si O O O O Si O Si O O O Hf Hf O Hf Hf O Hf Hf O O O O O O O O O Hf Hf Hf O O O O O O O Hf Hf Hf Hf O O O O Hf O O O Hf O O Hf O O O O O Hf O O O O O Hf O O O O Hf O Hf Hf Hf Hf O O O O O Hf Ba Pa O O Ba Pa O O O O O Pa O Ba O O O Pa Ba O O O", "tags": "1111100100001101100111010101011000010011100001010010110000011100101110112221112112112111112221111212111212121111121222121121221211121111121112211111111111111111111111", "positions_angstrom": [[7.282, 6.936, 9.953], [1.833, 2.557, 15.724], [1.501, 4.417, 10.625], [3.374, 1.329, 12.297], [7.256, 0.473, 9.906], [4.228, 0.771, 6.09], [3.615, 0.023, 8.445], [10.43, 6.917, 10.134], [8.544, 1.323, 6.206], [1.654, 8.799, 6.71], [7.317, 7.693, 6.187], [6.32, 3.353, 6.242], [1.136, 8.191, 16.984], [6.943, 3.311, 10.474], [10.498, 6.438, 8.632], [6.723, 6.18, 11.237], [0.453, 5.646, 11.027], [3.289, 8.769, 6.541], [4.272, 9.977, 7.06], [6.675, 8.452, 10.039], [5.57, 4.312, 12.698], [0.278, 9.567, 16.926], [1.027, 1.058, 5.922], [5.773, 3.07, 9.31], [3.034, 5.487, 8.107], [4.761, 2.006, 10.047], [7.544, 6.204, 6.83], [8.872, 7.156, 10.452], [8.376, 9.32, 8.07], [4.74, 1.23, 11.493], [6.656, 3.256, 12.095], [3.107, 3.1, 7.216], [0.102, 6.146, 7.052], [7.594, 2.522, 5.658], [7.888, 10.376, 5.79], [8.008, 3.485, 12.978], [9.104, 5.886, 6.523], [1.35, 9.315, 8.252], [9.191, 3.047, 14.088], [9.744, 10.409, 9.963], [0.754, 8.234, 10.581], [2.081, 4.222, 7.752], [1.308, 1.248, 7.527], [0.946, 4.78, 6.744], [2.177, 1.953, 5.143], [4.332, 6.027, 14.294], [8.712, 1.345, 7.851], [6.724, 9.802, 10.898], [7.343, 9.203, 6.79], [6.665, 4.953, 6.25], [6.013, 1.79, 12.368], [1.139, 9.95, 5.663], [5.17, 10.144, 11.297], [3.936, 5.601, 9.427], [8.544, 0.18, 8.974], [5.803, 9.532, 7.182], [6.145, 2.661, 7.721], [0.892, 7.412, 6.402], [7.179, 6.339, 8.409], [1.699, 0.356, 14.372], [1.329, 3.804, 9.13], [4.562, 4.453, 13.985], [2.012, 0.276, 8.638], [4.918, 3.121, 5.405], [2.985, 5.092, 10.721], [10.025, 1.533, 5.561], [1.704, 0.335, 10.222], [0.511, 9.851, 10.786], [5.085, 4.5, 9.208], [3.613, 2.255, 5.916], [4.389, 7.067, 9.695], [7.613, 9.621, 12.236], [1.737, 10.28, 22.817], [8.743, 8.609, 23.948], [0.004, 6.172, 22.339], [8.71, 5.026, 18.816], [8.745, 3.232, 21.659], [-0.026, 0.986, 19.588], [8.753, 5.183, 22.845], [3.684, 5.635, 19.064], [5.202, 8.48, 20.17], [6.994, 7.364, 24.075], [7.245, 7.136, 16.525], [7.02, 4.237, 21.314], [5.241, 2.217, 23.522], [6.949, 9.679, 17.576], [0.033, 9.59, 20.667], [3.482, 9.591, 20.768], [1.195, 3.191, 11.596], [7.008, 1.655, 21.467], [3.484, 0.881, 23.354], [6.985, 0.881, 23.366], [5.241, 8.617, 23.941], [8.883, 2.455, 19.644], [3.566, 4.414, 20.992], [3.089, 3.84, 13.604], [0.147, 1.869, 17.738], [3.496, 9.803, 24.658], [7.057, 1.955, 17.687], [8.744, 2.213, 23.538], [6.901, 0.701, 19.324], [8.791, 3.267, 17.588], [3.527, 0.963, 19.711], [3.504, 6.176, 22.338], [3.42, 7.052, 20.471], [1.743, 2.217, 23.52], [6.942, 6.896, 20.327], [1.732, 7.71, 22.141], [7.036, 6.143, 18.306], [3.488, 1.852, 21.567], [1.833, 10.455, 19.013], [6.954, 9.471, 20.546], [1.725, 3.315, 21.715], [5.254, 5.189, 22.834], [4.999, 7.264, 18.466], [-0.017, 0.879, 23.365], [5.234, 7.709, 22.135], [3.493, 7.362, 24.078], [3.352, 1.938, 17.839], [-0.011, 9.799, 24.666], [3.4, 4.544, 17.295], [8.769, 8.576, 20.276], [6.983, 9.802, 24.666], [1.678, 5.073, 19.076], [1.753, 5.187, 22.836], [-0.006, 7.358, 24.084], [0.02, 1.732, 21.538], [7.009, 6.173, 22.337], [-0.01, 4.263, 21.318], [5.254, 2.264, 19.685], [9.261, 8.355, 14.403], [5.243, 10.282, 22.806], [1.679, 3.34, 17.872], [-0.028, 6.936, 20.429], [9.077, 10.107, 13.499], [-0.073, 6.05, 18.546], [5.327, 3.219, 21.633], [1.74, 8.612, 23.946], [5.455, 4.767, 18.932], [8.832, 10.379, 19.077], [1.73, 2.487, 19.783], [8.746, 7.706, 22.14], [8.737, 10.276, 22.82], [1.758, 8.649, 20.307], [8.546, 6.195, 13.081], [5.318, 3.191, 17.315], [5.13, 3.578, 15.244], [8.823, 7.6, 18.52], [4.972, 8.34, 16.037], [1.679, 2.173, 13.366], [4.042, 10.693, 15.946], [5.058, 10.287, 19.058], [9.805, 1.627, 13.578], [10.371, 4.142, 13.885], [0.12, 6.973, 16.649], [8.515, 8.96, 16.578], [8.197, 10.516, 15.241], [1.69, 5.523, 15.077], [7.04, 4.439, 17.084], [1.599, 7.724, 18.488], [8.683, 2.996, 15.591], [2.187, 0.486, 16.382], [4.503, 7.469, 11.982], [2.412, 8.376, 16.059], [0.069, 4.403, 17.222], [0.266, 10.052, 12.334]]}, "run_times": ["melt and quench of 2 cells with the learned potential PET-MAD, 64 runs (166 atoms): 2,533 to 7,048 s each on 4 vCPUs (AMD EPYC, Intel Xeon).", "r²SCAN relaxation, 128 runs (166 atoms): 292 to 1,799 s each on 16 vCPUs (AMD EPYC, Intel Xeon).", "HSE06 single point, 4 runs (166 atoms): 450 to 884 s each on 16 vCPUs (AMD EPYC, Intel Xeon)."]}